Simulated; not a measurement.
{"formula": "WAl5", "space_group": "P6_322", "property": "barrier to an atom's migration", "of": {"atom": "Al", "mechanism": "vacancy", "path": "the easiest"}, "method": {"name": "r²SCAN in a supercell, on paths from nudged elastic bands in the learned potential PET-MAD", "program": "The DFT code, with UPET 0.3.1 and ASE 3.30 for the paths", "known_error": "For vacancies in eight pure metals in our tests, plain r²SCAN missed measured barriers by 0.12 eV on average."}, "notes": ["The barrier is the least energy, above the lowest form of one isolated vacancy, at which the hops that were found join into an endless path. The energy to make the vacancy, its binding to other defects, and zero-point motion are left out.", "The supercell has 48 atoms and repeats every 8.8 Å, with the crystal's lattice held. The vacancy is neutral, since the crystal is a metal.", "The potential's own values and the size corrections come from structures that the learned potential PET-MAD relaxed and DFT didn't. The potential was trained on r²SCAN.", "Each energy has its own size correction, for the strain between the defect and its periodic copies, which the potential finds in a cell of 288 atoms.", "An element's sites are numbered in the order in which the structure lists them.", "Fixed settings of the search for hops, unless a run says otherwise: BFGS relaxes the defect's forms to 0.015 eV/Å or for 150 steps, whichever comes first. A band starts with 5 to 9 images between its ends, and has springs of 1 eV/Å² and the improved tangent. FIRE moves it to 0.3 eV/Å or for 25 steps, and then, with its top image climbing and looser limits for the others, to 0.04 eV/Å or for 80 steps. A band that passes a resting place is split there. A top image that hasn't settled is then moved on its own, by BFGS. A hop is given up if its ends relax to other places, if over 0.12 eV/Å is left on its top image, or if an atom jumps over 2.2 Å between images. In a larger cell BFGS relaxes each form and saddle to 0.01 eV/Å or for 110 steps, with a saddle kept from moving along its band. Any band still running 120 minutes into the search is stopped, and so is any relaxation at 180 minutes.", "Fixed settings of DFT's correction of a hop: it takes up to 10 quasi-Newton steps, which start from the potential's force constants and move no atom over 0.2 Å. They end once the next is predicted to change the energy by under 0.02 eV, or 0.06 after the last that is allowed, and that change is added. A saddle whose first forces reach 0.15 eV/Å (rms) is also tested by a step off it.", "The values leave out spin–orbit coupling."], "caution": "Some of these results are doubtful; see the notes after them.", "structure": {"cell": {"a": 4.869, "c": 8.831}, "sites": [["W", "2c", "1/3", "2/3", 0.25], ["Al", "2b", 0, 0, 0.25], ["Al", "2d", "1/3", "2/3", 0.75], ["Al", "6g", 0.6629, 0, 0]], "relaxed_in": "r²SCAN", "starting_structure": "a calculated one from the Materials Project"}, "values": {"barrier_eV": 0.63, "path_crosses_the_crystal": "in the ab plane", "hops_calculated_in_DFT": [{"between": "Al3 and Al3", "length_Å": 2.8, "direction": "along ⟨1 −1 0⟩", "saddle_above_the_lowest_form_eV": 0.63}], "energy_above_the_lowest_form_eV": {"Al3": 0.0, "Al1": 0.15}, "neighbours_of_the_moving_atom": {"at_the_limiting_saddle": "5 Al at 2.46 to 2.85 Å and 2 W at 2.59 to 2.96 Å", "nearest_other_atom_there": "Al at 2.90 Å", "nearest_Al_there_had_they_not_moved": "2.20 to 2.93 Å", "nearest_Al_when_it_is_on_its_lattice_site": "10 at 2.73 to 2.84 Å"}, "size_correction_in_the_barrier_eV": -0.01, "by_the_learned_potential_alone": {"barrier_eV": 0.55, "energies_along_the_limiting_hop_without_size_correction_eV": [0.0, 0.19, 0.45, 0.56, 0.43, 0.18, 0.01], "limiting_hop_bows_by_Å": 0.2}}, "ground_state": {"method": "r²SCAN", "program": "dft", "energy_above_hull_meV_per_atom": 0, "magnetic_order": "none"}, "notes_on_the_results": {"notes": ["As the potential relaxes it, without DFT, the vacancy is lowest at Al3. It is 0.14 eV higher at Al1 and 0.26 eV higher at Al2.", "For the vacancy, DFT's energy is that of a structure which the potential relaxed and DFT didn't, since DFT's forces on it were already small. Only hops between Al's own sites were tried, though in an alloy a path through another element's may be lower.", "On the potential's vacancy and saddle, r²SCAN found forces of 0.09 eV/Å (rms). Relaxing the saddle in r²SCAN moved atoms by up to 0.05 Å. That took 1 step for the saddle.", "Joining hops into one network in all three directions takes 0.85 eV, by a calculation that rests partly on structures which only the potential relaxed.", "In the supercell the potential has 0.56 eV for the saddle that limits its own easiest path, and on the same structures, with no atom moved, a second potential, PET-OMat, has 0.70 eV.", "The search follows a limited number of forms and hops, and can miss a lower path. Of 7 candidate hops, 5 were followed to a saddle."]}, "run_times": {"this_property": ["The learned potential PET-MAD, relaxations and nudged elastic bands for a vacancy's hops (47 atoms, at least 5 paths, minima and saddles relaxed again with 287 atoms): 2.1 min on 16 vCPUs (AMD EPYC).", "The learned potential PET-MAD, finite-difference Hessian to precondition DFT's steps, 3 runs (47 atoms): 25 to 54 s each on 4 vCPUs, summing to 1.8 min.", "r²SCAN single point, 5 runs (47 atoms, 5×5×5 k-mesh): 14 to 51 s each on 16 vCPUs (AMD EPYC), summing to 2.7 min.", "Together these used 83 vCPU-minutes."]}}